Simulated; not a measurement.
{"series": "Guests making the same hops into vacancies of amorphous Ir₄₅Ta₅₅, in which only the guest changes", "guest": "Ti", "host": "amorphous Ir₄₅Ta₅₅", "what": "One Ti atom on a site of Ir or Ta, hopping into a vacancy of that site's element beside it. A real glass needn't diffuse by vacancies, which can close up, above all when it's warm.", "method": "Plane-wave PAW DFT in our DFT code, in neutral cells at the host's own lattice, with a Gaussian smearing of 0.1 eV and no vibrational terms. r²SCAN relaxed the atoms to about 0.025 eV/Å, and ran climbing-image elastic bands to 0.06, at the one k-point (¼, ¼, ¼) and without the program's default test that a top has only one unstable direction. Its energies are single points with a search for lower electronic states, on a shifted 2×2×2 mesh, with a smooth cutoff centred on 570 eV, and are extrapolated to no smearing. PBEsol and RPBE have the same structures, scaled to the host's volume in that functional, with no relaxation or search of their own, so a very low barrier can come out negative. They start from r²SCAN's state, or for a foreign guest from V to Ni afresh, with a moment on it.", "search": "The learned potential PET-MAD-S 1.6 tried 24 random vacancies, each with up to three of its nearest like atoms. 20 stayed open at both ends of a hop with a barrier, and each took its easiest such hop. r²SCAN ran 12 of them for the host's own atom, and these are among those that it confirmed. So they aren't a fair sample of all its sites, and probably favour that atom over a guest. A guest starts from that atom's band. The potential also relaxed three bowed paths for it, and r²SCAN ran the lowest that went another way, if that was about as low. Other neighbours' hops, and the vacancy's way back round the guest, weren't tried.", "definitions": "The substitution energy is that of exchanging a host atom for the guest, with both elements as reservoirs. It and the binding count from any lower state to which the host relaxed once its atom was put back (host_settled_by_eV). A vacancy's formation energy is against its own element too. The binding is positive where the guest makes the vacancy cheaper to form. The barrier is the path's top over its start. The activation over the host's own atom is the guest's barrier, less that atom's on the same hop and less the binding. An element's reference is its crystal, relaxed in each functional: hexagonal close-packed Ti; face-centred cubic Ir; body-centred cubic Ta. A rate is (kT/h) exp(−barrier/kT), with that prefactor assumed, for a guest that is already at the start. It ignores the hop back, and so is no rate of diffusion. Neighbours lie within 0.45 Å of the sum of the two covalent radii. Charges and volumes are Bader's, and are null where the program warned of unstable basins at or beside the guest, and for Be, whose charges proved erratic. Moments are Hirshfeld's, and in a host that is otherwise no magnet a small one on the cell alone may be an artefact. atoms_near lists those within 3.6 Å of the guest, by their x, y and z from it in Å. band is at the one k-point, and gives each image's distance of the guest from its start in Å, and its energy in eV. Of the other bands, an unfinished one was usually stopped as too high, so its top is no saddle, and one to no well ends under 0.05 eV below its top. band's_warnings are the program's own codes. estimated_change_at_a_relaxed_volume_eV comes from the pressures and the bulk modulus, and isn't included in any value.", "lab_check": "This missed its check. In 14 cases in glasses of metals alone, changes between guests in the main method's mean activation over the host's own atom were set against those in measured activation energies of diffusion (Hahn et al., 1987; Dörner and Mehrer, 1991; Sharma et al., 1994; Faupel et al., 2003). They were off by a mean of 0.28 eV, or 99% of their measured size, and 3 of the 6 over 0.3 eV had the right sign. No barrier, binding, substitution energy or vacancy's energy was checked by itself.", "known_errors": "Sites differ, and one guest's barriers in one host scatter by a median 60% of their mean. A missed path leaves a barrier too high. Twice as many bowed paths from another seed moved 48 barriers by a mean of 0.000 eV (0.0% of their mean size). Going from the one k-point to the mesh moved 1309 barriers of voids and vacancies by a mean of 0.05 eV (5% of their mean size), and a 3×3×3 mesh then moved 16 voids' barriers by a mean of 0.02 eV (1% of their mean size). VASP's r²SCAN, on the same structures, differed from 23 barriers by a mean of 0.005 eV (0.5% of their mean size). The test of a top's order left 13 voids' barriers unchanged, 12 of them in metallic glasses. Three more, in trial cells of nitrides, gave no comparison, as the repeat found a lower start. No larger cell was tried.", "the_host": {"cells": "3 periodic cells with no surface, chosen from four or five for a low energy and no strong Bragg peak, though so small a cell can be partly ordered or demixed. Learned potentials quenched them from the melt (NEP89, under 1 GPa, at about 40 and 100 K/ps; PET-MAD-S 1.6 at about 70 K/ps). The learned PET-MAD-S 1.6 annealed each briefly and kept whichever of 630 or more local disturbances, swaps of unlike atoms among them, lowered it, and r²SCAN relaxed it to about zero stress. Such a glass can still settle further, and a deposited film can be more porous, less pure or crystalline.", "atoms_in_a_cell": {"Ir": 45, "Ta": 55}, "in_r²SCAN_without_spin": {"density_g_cm3": 18.39, "one_cell's_rough_bulk_modulus_GPa": 260, "states_at_the_Fermi_level_per_eV_and_atom": 0.63, "mean_Bader_charges_e": {"Ir": -1.43, "Ta": 1.17}}}, "over_the_hops": {"on_Ir_sites": {"substitution_energy_eV": {"count": 2, "mean": {"r²SCAN": 0.44, "PBEsol": 0.32, "RPBE": 0.4}, "r²SCAN's_range": [0.38, 0.5], "r²SCAN's_standard_error": 0.06, "methods'_agreement_beyond_0.05_eV": {"on_each_member's_sign": {"agree": 2, "disagree": 0}, "on_each_pair's_order": {"agree": 1, "disagree": 0}}}, "binding_to_the_vacancy_eV": {"count": 1, "mean": {"r²SCAN": -0.25, "PBEsol": -0.25, "RPBE": -0.25}, "methods'_agreement_beyond_0.05_eV": {"on_each_member's_sign": {"agree": 1, "disagree": 0}}}, "barrier_eV": null, "activation_over_the_host's_own_atom_eV": null}, "on_Ta_sites": {"substitution_energy_eV": {"count": 2, "mean": {"r²SCAN": -0.48, "PBEsol": -0.47, "RPBE": -0.41}, "r²SCAN's_range": [-0.66, -0.29], "r²SCAN's_standard_error": 0.18, "methods'_agreement_beyond_0.05_eV": {"on_each_member's_sign": {"agree": 2, "disagree": 0}, "on_each_pair's_order": {"agree": 1, "disagree": 0}}}, "binding_to_the_vacancy_eV": {"count": 2, "mean": {"r²SCAN": -0.05, "PBEsol": -0.06, "RPBE": -0.03}, "r²SCAN's_range": [-0.11, 0.01], "r²SCAN's_standard_error": 0.06, "methods'_agreement_beyond_0.05_eV": {"on_each_member's_sign": {"agree": 1, "disagree": 0, "too_close_to_tell": 1}, "on_each_pair's_order": {"agree": 1, "disagree": 0}}}, "barrier_eV": {"count": 2, "mean": {"r²SCAN": 0.31, "PBEsol": 0.25, "RPBE": 0.28}, "r²SCAN's_range": [0.12, 0.49], "r²SCAN's_standard_error": 0.18, "methods'_agreement_beyond_0.05_eV": {"on_each_member's_sign": {"agree": 2, "disagree": 0}, "on_each_pair's_order": {"agree": 1, "disagree": 0}}}, "activation_over_the_host's_own_atom_eV": {"count": 2, "mean": {"r²SCAN": -0.19, "PBEsol": -0.13, "RPBE": -0.19}, "r²SCAN's_range": [-0.32, -0.06], "r²SCAN's_standard_error": 0.13, "methods'_agreement_beyond_0.05_eV": {"on_each_member's_sign": {"agree": 1, "disagree": 0, "too_close_to_tell": 1}, "on_each_pair's_order": {"agree": 1, "disagree": 0}}}}}, "hops": [{"hop": 1, "cell": 1, "between_sites_of": "Ta", "barrier_eV": {"r²SCAN": 0.12, "PBEsol": 0.1, "RPBE": 0.11}, "end_over_start_eV": {"r²SCAN": -0.36, "PBEsol": -0.39, "RPBE": -0.31}, "substitution_energy_eV": {"r²SCAN": -0.66, "PBEsol": -0.63, "RPBE": -0.57}, "binding_to_the_vacancy_eV": {"r²SCAN": -0.11, "PBEsol": -0.11, "RPBE": -0.08}, "activation_over_the_host's_own_atom_eV": {"r²SCAN": -0.06, "PBEsol": 0.0, "RPBE": -0.07}, "barrier_of_the_host's_own_atom_eV": {"r²SCAN": 0.3, "PBEsol": 0.21, "RPBE": 0.27}, "vacancy's_formation_energy_with_no_guest_eV": {"r²SCAN": 1.76, "PBEsol": 1.9, "RPBE": 1.63}, "log10_of_the_hop's_rate_per_s": {"100 °C": {"r²SCAN": 11.2, "PBEsol": 11.5, "RPBE": 11.4, "spread": 0.3}, "400 °C": {"r²SCAN": 12.2, "PBEsol": 12.4, "RPBE": 12.3, "spread": 0.2}}, "in_r²SCAN": {"with_no_vacancy": {"distance_from_the_site_Å": 0.1, "neighbours": {"Ir": {"count": 6, "shortest_Å": 2.49, "mean_Å": 2.71}, "Ta": {"count": 6, "shortest_Å": 2.69, "mean_Å": 2.94}}, "charge_e": 1.32, "volume_Å³": 9.3, "moment_μB": 0.0}, "at_the_start": {"neighbours": {"Ir": {"count": 6, "shortest_Å": 2.52, "mean_Å": 2.75}, "Ta": {"count": 6, "shortest_Å": 2.91, "mean_Å": 3.24}}, "charge_e": 1.47, "volume_Å³": 10.5, "moment_μB": 0.0, "atoms_near": "Ir 1.09 1.69 -1.52; Ir -0.52 1.68 1.97; Ir 1.31 -2.29 -0.65; Ir -0.37 -0.95 2.57; Ir -1.42 2.44 -0.64; Ta -1.65 -2.28 0.74; Ta 2.83 -0.04 -0.80; Ta -2.88 0.38 0.62; Ir 2.04 1.96 0.92; Ta 2.35 -0.11 2.38; Ta -1.08 -2.76 -2.01"}, "at_the_top": {"neighbours": {"Ir": {"count": 7, "shortest_Å": 2.44, "mean_Å": 2.99}, "Ta": {"count": 4, "shortest_Å": 2.89, "mean_Å": 3.04}}, "charge_e": 1.46, "volume_Å³": 11.1, "moment_μB": 0.0, "atoms_near": "Ir 1.39 1.86 -0.75; Ir 1.59 -2.13 0.03; Ir -1.13 2.58 0.03; Ta -1.28 -2.15 1.44; Ta -2.58 0.49 1.42; Ir -0.21 1.71 2.58; Ta -0.78 -2.70 -1.35; Ta 3.14 0.13 -0.07; Ir -2.82 -1.23 -0.65; Ir 0.00 -0.87 3.26; Ir -0.36 2.11 -2.65; Ir -2.92 1.30 -1.57; Ir 2.41 2.10 1.65"}, "moving_most_across_the_top": "the guest", "at_the_end": {"neighbours": {"Ir": {"count": 7, "shortest_Å": 2.48, "mean_Å": 2.84}, "Ta": {"count": 5, "shortest_Å": 2.94, "mean_Å": 3.21}}, "charge_e": 1.51, "volume_Å³": 10.6, "moment_μB": 0.0}, "jump_Å": 1.67, "neighbours_left_behind": 5, "other_atoms_that_moved_over_1_Å": [], "band": [[0.0, 0.0], [0.3, 0.06], [0.8, 0.14], [1.1, 0.05], [1.4, -0.18], [1.6, -0.32], [1.7, -0.33]], "moved_with_spin": false, "rise_in_the_cell's_pressure_from_start_to_top_GPa": -0.25, "estimated_change_at_a_relaxed_volume_eV": {"barrier": -0.02}}}, {"hop": 2, "cell": 1, "between_sites_of": "Ta", "barrier_eV": {"r²SCAN": 0.49, "PBEsol": 0.4, "RPBE": 0.45}, "end_over_start_eV": {"r²SCAN": -0.09, "PBEsol": -0.12, "RPBE": -0.05}, "substitution_energy_eV": {"r²SCAN": -0.29, "PBEsol": -0.31, "RPBE": -0.24}, "binding_to_the_vacancy_eV": {"r²SCAN": 0.01, "PBEsol": -0.01, "RPBE": 0.02}, "activation_over_the_host's_own_atom_eV": {"r²SCAN": -0.32, "PBEsol": -0.27, "RPBE": -0.31}, "barrier_of_the_host's_own_atom_eV": {"r²SCAN": 0.8, "PBEsol": 0.68, "RPBE": 0.75}, "vacancy's_formation_energy_with_no_guest_eV": {"r²SCAN": 2.48, "PBEsol": 2.58, "RPBE": 2.29}, "log10_of_the_hop's_rate_per_s": {"100 °C": {"r²SCAN": 6.3, "PBEsol": 7.5, "RPBE": 6.7, "spread": 1.2}, "400 °C": {"r²SCAN": 9.5, "PBEsol": 10.2, "RPBE": 9.7, "spread": 0.7}}, "in_r²SCAN": {"with_no_vacancy": {"distance_from_the_site_Å": 0.0, "neighbours": {"Ir": {"count": 4, "shortest_Å": 2.64, "mean_Å": 2.76}, "Ta": {"count": 8, "shortest_Å": 2.71, "mean_Å": 2.89}}, "charge_e": 1.19, "volume_Å³": 9.9, "moment_μB": 0.0}, "at_the_start": {"neighbours": {"Ir": {"count": 4, "shortest_Å": 2.63, "mean_Å": 2.74}, "Ta": {"count": 8, "shortest_Å": 2.78, "mean_Å": 3.07}}, "charge_e": 1.36, "volume_Å³": 10.8, "moment_μB": 0.0, "atoms_near": "Ir 2.10 -0.70 -1.43; Ir -0.50 -0.98 2.41; Ta -1.88 1.66 -1.19; Ir -1.22 1.78 1.81; Ta 2.00 -1.61 1.24; Ir -0.42 -0.47 -2.81; Ta 0.62 2.86 0.46; Ta 2.76 1.16 0.33; Ta -2.86 -0.06 1.04; Ta 1.03 1.91 -2.22; Ta 1.35 0.93 2.79; Ta -2.89 -1.20 -1.78"}, "at_the_top": {"neighbours": {"Ir": {"count": 4, "shortest_Å": 2.61, "mean_Å": 2.73}, "Ta": {"count": 7, "shortest_Å": 2.89, "mean_Å": 3.31}}, "charge_e": 1.42, "volume_Å³": 11.4, "moment_μB": 0.0, "atoms_near": "Ir -0.17 -0.01 2.60; Ir 2.37 0.27 -1.13; Ir -0.13 0.53 -2.64; Ta 2.38 -0.62 1.52; Ta -2.54 0.89 1.23; Ir 1.43 -2.63 -0.05; Ta -2.63 -0.24 -1.59; Ta -1.46 2.55 -0.95; Ir -0.87 2.70 2.01"}, "moving_most_across_the_top": "the guest", "at_the_end": {"neighbours": {"Ir": {"count": 7, "shortest_Å": 2.6, "mean_Å": 3.0}, "Ta": {"count": 7, "shortest_Å": 2.97, "mean_Å": 3.17}}, "charge_e": 1.46, "volume_Å³": 11.0, "moment_μB": 0.0}, "jump_Å": 2.15, "neighbours_left_behind": 6, "other_atoms_that_moved_over_1_Å": [], "band": [[0.0, 0.0], [0.4, 0.18], [1.1, 0.41], [1.6, 0.26], [1.9, 0.04], [2.1, -0.09], [2.1, -0.13]], "moved_with_spin": false, "rise_in_the_cell's_pressure_from_start_to_top_GPa": -0.39, "estimated_change_at_a_relaxed_volume_eV": {"barrier": -0.02}}}, {"hop": 3, "cell": 2, "between_sites_of": "Ir", "no_barrier": "Beside this guest, a host atom (Ta) moved into the vacancy, so the guest doesn't make this hop.", "no_binding": "The vacancy didn't stay open beside this guest.", "substitution_energy_eV": {"r²SCAN": 0.5, "PBEsol": 0.35, "RPBE": 0.45}, "barrier_of_the_host's_own_atom_eV": {"r²SCAN": 1.31, "PBEsol": 1.44, "RPBE": 1.19}, "vacancy's_formation_energy_with_no_guest_eV": {"r²SCAN": 3.1, "PBEsol": 3.02, "RPBE": 2.92}, "in_r²SCAN": {"with_no_vacancy": {"distance_from_the_site_Å": 0.2, "neighbours": {"Ir": {"count": 6, "shortest_Å": 2.53, "mean_Å": 2.75}, "Ta": {"count": 7, "shortest_Å": 2.77, "mean_Å": 2.95}}, "charge_e": 1.29, "volume_Å³": 9.4, "moment_μB": 0.0}, "at_the_start": {"neighbours": {"Ir": {"count": 5, "shortest_Å": 2.54, "mean_Å": 2.78}, "Ta": {"count": 8, "shortest_Å": 2.71, "mean_Å": 2.98}}, "charge_e": 1.19, "volume_Å³": 9.9, "moment_μB": 0.0, "atoms_near": "Ir 1.17 2.21 0.45; Ir -1.91 -1.89 0.23; Ta 2.54 -0.74 0.60; Ir -0.01 -1.88 1.99; Ta -0.97 -0.81 -2.46; Ta 0.78 0.48 2.67; Ta -2.77 0.52 -0.27; Ta 0.57 -2.80 -0.48; Ta 0.94 1.62 -2.24; Ir -1.28 1.92 1.80; Ir -1.20 2.57 -0.92; Ta 2.14 -1.07 -2.17"}}}, {"hop": 4, "cell": 3, "between_sites_of": "Ir", "no_barrier": "The guest hardly rests at its start, as its path rises by under 0.05 eV, on the band or in the single points.", "substitution_energy_eV": {"r²SCAN": 0.38, "PBEsol": 0.3, "RPBE": 0.35}, "binding_to_the_vacancy_eV": {"r²SCAN": -0.25, "PBEsol": -0.25, "RPBE": -0.25}, "barrier_of_the_host's_own_atom_eV": {"r²SCAN": 0.81, "PBEsol": 0.84, "RPBE": 0.77}, "vacancy's_formation_energy_with_no_guest_eV": {"r²SCAN": 2.31, "PBEsol": 2.32, "RPBE": 2.15}, "in_r²SCAN": {"with_no_vacancy": {"distance_from_the_site_Å": 0.4, "neighbours": {"Ir": {"count": 4, "shortest_Å": 2.51, "mean_Å": 2.72}, "Ta": {"count": 9, "shortest_Å": 2.76, "mean_Å": 3.09}}, "charge_e": 1.31, "volume_Å³": 10.0, "moment_μB": 0.0}, "at_the_start": {"neighbours": {"Ir": {"count": 3, "shortest_Å": 2.57, "mean_Å": 2.74}, "Ta": {"count": 9, "shortest_Å": 2.68, "mean_Å": 3.07}}, "charge_e": 1.25, "volume_Å³": 10.9, "moment_μB": 0.0, "atoms_near": "Ir -1.21 -1.14 -1.95; Ir -0.38 -0.47 2.51; Ta 1.64 1.29 1.67; Ta 0.32 1.13 -2.53; Ta -0.77 -2.70 0.52; Ta -1.19 2.05 1.77; Ta -2.23 1.54 -1.21; Ir 2.11 2.07 -0.81; Ta 3.06 -0.57 -0.20; Ta 1.80 -2.11 1.88; Ta -0.09 3.39 -0.43; Ta -3.24 0.20 1.36"}}}], "run_times": ["r²SCAN relaxations and elastic bands in our DFT code, for a hop into a vacancy, 3 runs (99 atoms): 33 to 50 s each on one H200.", "searches for lower electronic states, and single points in r²SCAN, PBEsol and RPBE, in our DFT code, 6 runs (99 to 100 atoms): 58 to 162 s each on one H200.", "a search for paths on the learned potential PET-MAD-S 1.6, 4 runs (99 atoms): 517 to 825 s each on 4 vCPUs (AMD EPYC).", "r²SCAN relaxations and elastic bands in our DFT code, for a hop into a vacancy, 5 runs (99 atoms): 32 to 141 s each on one H100.", "searches for lower electronic states, and single points in r²SCAN, PBEsol and RPBE, in our DFT code, 9 runs (99 to 100 atoms): 60 to 202 s each on one H100.", "r²SCAN relaxations in our DFT code, of a guest on the host's site, 4 runs (100 atoms): 249 to 485 s each on 8 vCPUs (AMD EPYC).", "r²SCAN relaxation of an element's crystal in our DFT code, 3 runs (1 to 2 atoms): 9 to 26 s each on 8 vCPUs (AMD EPYC).", "PBEsol relaxation of an element's crystal in our DFT code, 3 runs (1 to 2 atoms): 7 to 22 s each on 8 vCPUs (AMD EPYC).", "RPBE relaxation of an element's crystal in our DFT code, 3 runs (1 to 2 atoms): 7 to 21 s each on 8 vCPUs (AMD EPYC)."]}